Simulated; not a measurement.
{"formula": "Ni3Ir2Zn2", "space_group": "C2/m", "property": "relaxed structure and formation energy", "method": {"name": "r²SCAN", "program": "dft", "known_error": "On magnetic metals in our tests, it missed measured formation enthalpies by 0.08 eV per atom and volumes by 2% on average. Its competing phases and elements may have used any of our builds. Put on one zero, their energies agreed within 0.13 meV per atom in nine of ten, but about one magnetic run in fifty ended in another state."}, "notes": ["A learned potential took the relaxation's first steps, and DFT finished it. No distortion of lower symmetry was looked for, except any that an order of spins or orbitals brings, so the crystal may be unstable against one.", "The values with spin–orbit coupling rest on a further run, with no atom moved and the spins started along c. All the others leave it out.", "The hull is built from a list of measured and predicted phases of these elements, in the same method. Most of those were relaxed by a learned potential and then loosely by DFT, which in a few left the potential's cell as it was.", "In our tests the cohesive energies of 22 transition metals missed by 0.4 eV per atom on average, and a compound carries its elements' errors in proportion.", "The states at the Fermi level are averaged over about 0.1 eV.", "A label such as Ni1 counts that element's sites, in the structure's order.", "The formation energy is relative to ferromagnetic fcc Ni, fcc Ir and hcp Zn.", "Our list of phases has no other structure of this formula, so none was compared.", "r²SCAN can give a metal moments that are too large, or that the real one lacks, and can choose the wrong order."], "caution": "Some of these results are doubtful; see the notes after them.", "structure": {"cell": {"a": 8.13, "b": 3.723, "c": 5.814, "beta": 98.68}, "sites": [["Ni", "2a", 0, 0, 0], ["Ni", "4i", 0.4317, 0, 0.2834], ["Ir", "4i", 0.2867, 0, 0.8618], ["Zn", "4i", 0.1401, 0, 0.4282]], "relaxed_in": "r²SCAN", "before_relaxation": {"source": "a calculated one from the Alexandria database", "space_group": "C2/m", "cell": {"a": 8.157, "b": 3.762, "c": 5.915, "beta": 99.46}, "sites": [["Ni", "2a", 0, 0, 0], ["Ni", "4i", 0.4322, 0, 0.2863], ["Ir", "4i", 0.2867, 0, 0.8636], ["Zn", "4i", 0.1401, 0, 0.4268]]}}, "values": {"formation_energy_eV_per_atom": -0.086, "energy_above_hull_meV_per_atom": 69, "cohesive_energy_eV_per_atom": 4.54, "band_gap_eV": 0.0, "states_at_fermi_level_per_eV_per_atom": 0.76, "unenhanced_sommerfeld_coefficient_mJ_per_K2_per_mol_of_atoms": 1.78, "density_g_per_cm3": 13.2, "volume_Å3_per_atom": 12.42, "magnetic_order": "ferromagnetic", "kind_of_order_is_decided_in_this_method": false, "net_moment_μB_per_formula_unit": 2.29, "formation_energy_with_spin_orbit_eV_per_atom": -0.092, "band_gap_with_spin_orbit_eV": 0.0, "states_at_fermi_level_with_spin_orbit_per_eV_per_atom": 0.85, "dimensions_of_bonding": 3, "is_polar": false, "nearest_neighbours_Å": {"Zn–Zn": 2.54, "Ni–Ir": 2.55, "Ni–Zn": 2.57}, "neighbours": {"Ni1": "2 Zn at 2.58 Å, 6 Ir (2 at 2.58 and 4 at 2.59 Å) and 4 Ni at 2.60 Å [cuboctahedron]", "Ni2": "4 Ir (1 at 2.55, 1 at 2.56 and 2 at 2.62 Å), 5 Zn (2 at 2.57 and 3 at 2.63 Å) and 3 Ni (1 at 2.59 and 2 at 2.60 Å) [cuboctahedron]", "Ir": "7 Ni at 2.55 to 2.62 Å, 2 Ir at 2.59 Å and 3 Zn (1 at 2.62 and 2 at 2.64 Å) [cuboctahedron]", "Zn": "3 Zn (1 at 2.54 and 2 at 2.63 Å), 6 Ni (2 at 2.57, 1 at 2.58 and 3 at 2.63 Å) and 3 Ir (1 at 2.62 and 2 at 2.64 Å) [cuboctahedron]"}, "lowest_mixture_of_other_formulas": [{"formula": "NiIr", "space_group": "I4_1/amd", "share_of_atoms": 0.429, "formation_energy_eV_per_atom": -0.021, "structure_is_from": "Alexandria"}, {"formula": "NiZn", "space_group": "P4/mmm", "share_of_atoms": 0.286, "formation_energy_eV_per_atom": -0.254, "structure_is_from": "the Materials Project"}, {"formula": "NiIrZn2", "space_group": "P4/mmm", "share_of_atoms": 0.286, "formation_energy_eV_per_atom": -0.256, "structure_is_from": "Alexandria"}], "energy_above_that_mixture_meV_per_atom": 69}, "notes_on_the_results": {"notes": ["The magnetic order is undecided, since the lowest states are too close to rank with confidence."]}, "run_times": {"relaxation_and_ground_state": ["The learned potential PET-OMat, first guess at the structure, which DFT may not use (7 atoms): 13 s on 4 vCPUs (AMD EPYC).", "r²SCAN single point, 9 runs (7 atoms): from 15 s (400 k-points, light settings) to 55 s (400 k-points, spin-polarised, light settings) on 4 vCPUs (Intel Xeon), summing to 4.8 min.", "r²SCAN single point, 24 runs (spin-polarised): from 7 s (14 atoms, 200 k-points, light settings) to 58 s (28 atoms, 100 k-points, light settings) on 16 vCPUs, summing to 9.0 min.", "r²SCAN relaxation, 2 runs (spin-polarised): 19 s (7 atoms, 480 k-points, 6 steps) and 64 s (14 atoms, 648 k-points, 5 steps) on 16 vCPUs.", "r²SCAN single point with band energies (7 atoms, 1,296 k-points, bands at 710 k-points, spin-polarised): 22 s on 16 vCPUs (AMD EPYC).", "r²SCAN single point with density of states (7 atoms, 240 k-points, 1,920-point k-mesh for the density of states, spin-polarised): 17 s on 16 vCPUs (Intel Xeon).", "r²SCAN+SOC single point with density of states (7 atoms, 240 k-points, 1,920-point k-mesh for the density of states): 70 s on 16 vCPUs (Intel Xeon).", "Together these used 3.6 vCPU-hours."]}}